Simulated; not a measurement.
{"formula": "Ca3Zn3Al8", "space_group": "Immm", "property": "relaxed structure and formation energy", "method": {"name": "r²SCAN", "program": "dft", "known_error": "On alloys and other crystals with few anions or none in our tests, it missed measured formation enthalpies by 0.05 eV per atom and volumes by 1.5% on average. Its competing phases and elements may have used any of our builds. Put on one zero, their energies agreed within 0.13 meV per atom in nine of ten, but about one magnetic run in fifty ended in another state."}, "notes": ["A learned potential took the relaxation's first steps, and DFT finished it. No distortion of lower symmetry was looked for, except any that an order of spins or orbitals brings, so the crystal may be unstable against one.", "The hull is built from a list of measured and predicted phases of these elements, in the same method. Most of those were relaxed by a learned potential and then loosely by DFT, which in a few left the potential's cell as it was.", "The states at the Fermi level are averaged over about 0.1 eV.", "A label such as Ca1 counts that element's sites, in the structure's order.", "The formation energy is relative to fcc Ca, hcp Zn and fcc Al.", "Our list of phases has no other structure of this formula, so none was compared."], "values": {"formation_energy_eV_per_atom": -0.237, "energy_above_hull_meV_per_atom": 86, "cohesive_energy_eV_per_atom": 3.05, "band_gap_eV": 0.0, "states_at_fermi_level_per_eV_per_atom": 0.33, "unenhanced_sommerfeld_coefficient_mJ_per_K2_per_mol_of_atoms": 0.78, "density_g_per_cm3": 3.23, "volume_Å3_per_atom": 19.57, "magnetic_order": "none", "dimensions_of_bonding": 3, "is_polar": false, "nearest_neighbours_Å": {"Zn–Al": 2.59, "Al–Al": 2.68, "Ca–Zn": 3.14, "Ca–Al": 3.16}, "neighbours": {"Ca1": "12 Al (8 at 3.24 and 4 at 3.29 Å), 4 Zn at 3.73 Å and 2 Ca at 3.81 Å", "Ca2": "4 Zn (2 at 3.14 and 2 at 3.25 Å), 12 Al (8 at 3.16 to 3.19 and 4 at 3.58 to 3.72 Å) and 1 Ca at 3.81 Å", "Zn1": "4 Al at 2.73 Å, 4 Zn at 2.98 Å and 4 Ca at 3.25 Å [distorted cuboctahedron]", "Zn2": "6 Al (2 at 2.59 and 4 at 2.74 Å), 2 Zn at 2.98 Å and 2 Ca at 3.14 Å", "Al1": "3 Al (2 at 2.68 and 1 at 2.74 Å), 3 Zn (1 at 2.73 and 2 at 2.74 Å) and 4 Ca (2 at 3.19, 1 at 3.29 and 1 at 3.58 Å) [1 more Al at 3.28 Å]", "Al2": "1 Zn at 2.59 Å, 4 Al (3 at 2.68 and 1 at 2.74 Å) and 4 Ca (2 at 3.16 and 2 at 3.24 Å)"}, "lowest_mixture_of_other_formulas": [{"formula": "CaZnAl3", "space_group": "I4mm", "share_of_atoms": 0.714, "formation_energy_eV_per_atom": -0.314, "structure_is_from": "OQMD"}, {"formula": "CaZn2Al2", "space_group": "I4/mmm", "share_of_atoms": 0.179, "formation_energy_eV_per_atom": -0.338, "structure_is_from": "the Materials Project"}, {"formula": "CaAl2", "space_group": "Fd-3m", "share_of_atoms": 0.107, "formation_energy_eV_per_atom": -0.363, "structure_is_from": "the Materials Project"}], "energy_above_that_mixture_meV_per_atom": 86}, "structure": {"cell": {"a": 4.378, "b": 10.063, "c": 12.44}, "sites": [["Ca", "2a", 0, 0, 0], ["Ca", "4i", 0, 0, 0.3065], ["Zn", "2d", 0.5, 0, 0.5], ["Zn", "4h", 0, 0.2004, 0.5], ["Al", "8l", 0, 0.283, 0.1318], ["Al", "8l", 0, 0.367, 0.3414]], "relaxed_in": "r²SCAN", "before_relaxation": {"source": "a calculated one from the Alexandria database", "space_group": "Immm", "cell": {"a": 4.424, "b": 10.069, "c": 12.525}, "sites": [["Ca", "2a", 0, 0, 0], ["Ca", "4i", 0, 0, 0.3037], ["Zn", "2d", 0.5, 0, 0.5], ["Zn", "4h", 0, 0.1919, 0.5], ["Al", "8l", 0, 0.2822, 0.1354], ["Al", "8l", 0, 0.3668, 0.3437]]}}, "notes_on_the_results": {"notes": ["No moments survive from a start with parallel spins."]}, "run_times": {"relaxation_and_ground_state": ["The learned potential PET-MAD, first guess at the structure, which DFT may not use (14 atoms): 13 s on 4 vCPUs (Intel Xeon).", "r²SCAN single point, 2 runs (14 atoms): 12 s (135 k-points, light settings) and 17 s (45 k-points, spin-polarised) on 4 vCPUs (AMD EPYC).", "r²SCAN single point, 2 runs (14 atoms): 6 s (324 k-points) and 8 s (135 k-points, spin-polarised, light settings) on 16 vCPUs (AMD EPYC).", "r²SCAN relaxation, 2 runs (14 atoms): 10 s (135 k-points, 5 steps) and 12 s (324 k-points, 3 steps) on 16 vCPUs (AMD EPYC).", "r²SCAN single point with band energies (14 atoms, 160 k-points, bands at 135 k-points): 10 s on 16 vCPUs (AMD EPYC).", "Together these used 15 vCPU-minutes."]}}